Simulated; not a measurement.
{"material": "amorphous SiO₂/largely crystalline HfO₂ with an oxide layer of 50% Pb and 50% Ti", "family": "dipole layers between amorphous silica and largely crystalline hafnia", "design": {"dopant": "Ti", "codopant": "Pb", "share": 50}, "added_cations_1e14_per_cm2": {"Pb": 3.63, "Ti": 3.63}, "method": "Learned potentials made this structure. NEP89 quenched the two films, and PET-MAD relaxed them, and then, with every mass set to 25 u, melted the middle of the stack at 5000 K, held it at 3200 K for 4.5 ps, cooled it to 1400 K in 9 ps and then to 100 K, and relaxed it. r²SCAN at 500 eV (PAW, Γ point, dipole correction) then relaxed it for up to 12 steps, towards 0.12 eV/Å. Atoms tagged 0 stayed where the potentials put them, and those tagged 2 moved as one body. The undoped stacks' and crystalline oxides' values were calculated beforehand in the DFT code, with the same PAW files. A threshold shift is the vacuum step of a blank, which is the same stack with a layer of HfO₂, less this stack's.", "check_against_measurements": "This method missed its check: for six elements, differences between mean shifts were 0.32 V off, where 0.25 was allowed and predicting no change gives 0.44. That supports a large change's direction, and not its size. The other quantities are unchecked. No measured shift was compared for Pb. Measured with Ti alone, in other stacks: about +0.25 V for 1 nm of its oxide (Maeng et al., Applied Physics Letters 96, 082905, 2010).", "limits": "There is no silicon channel, gate metal or fixed charge, and the layer was put at the interface by hand. The potentials have no explicit long-range electrostatics. PET-MAD's energies favour large dipoles more than r²SCAN's do, so it probably exaggerates differences between layers. The slab's free faces can set its gap. The melt's height is fixed by an assumed volume for each oxide, which the added thickness mostly repeats.", "note": "This is one small glass. Its step scatters from glass to glass by 0.6 to 1.2 V, depending on the layer, so only the mean of many is a prediction. A state's shares are as the DFT code divides it among the atoms, and another division would give other shares.", "zero_of_the_shifts": "The blank only adds HfO₂ to HfO₂, which should shift nothing, yet its vacuum step lies 0.26 ± 0.05 V from that of the stack with no layer, for an unknown cause. So the zero of these shifts is unsure by about that much, and those from the blank were mostly more negative than the measured ones.", "threshold_shift_of_all_cells_V": {"mean": -0.456, "standard_error": 0.061, "cells": 127, "mean_from_the_stack_with_no_layer": -0.196}, "r2SCAN": {"vacuum_step_hafnia_less_silica_eV": -0.998, "slab_gap_eV": 3.668, "highest_filled_state_shares": {"O": 0.86, "Si": 0.01, "Hf": 0.03, "Pb": 0.09, "Ti": 0.01}, "lowest_empty_state_shares": {"O": 0.21, "Si": 0.01, "Hf": 0.03, "Pb": 0.05, "Ti": 0.71}, "threshold_shift_V": -0.503, "largest_force_left_eV_per_angstrom": 0.152, "dopants": {"Pb": {"effective_coordination_number": 3.55, "oxygen_bond_angstrom": 2.388, "share_of_its_oxygens_on_Si": 0.36, "share_of_its_oxygens_on_Hf": 0.64}, "Ti": {"effective_coordination_number": 4.32, "oxygen_bond_angstrom": 1.883, "share_of_its_oxygens_on_Si": 0.22, "share_of_its_oxygens_on_Hf": 0.72}}, "Si_O_Si_bridges": 43, "oxygens_on_one_Si": 10, "O_O_bonds": 0}, "structure_from_the_learned_potentials": {"cell_angstrom": [10.5, 10.5, 29.0], "elements": "O Si O O O O Si O O O Si O O O Si O O Si O Si O Si O O O Si O Si Si O Si Si O O O O Si O O O O O Si O O O O O Si Si Si Si O O O O O O O O Si O O Si Si Si O O Si O Si O O Hf O Hf Hf Hf Hf O Hf O Hf Hf O O Hf O Hf O Hf O Hf O O Hf O O O Hf O Hf O O O O O O O O O O Hf O O O O O O O O O O O Hf Hf Hf O Hf O O Hf O O O O Hf O Hf O Hf O O O O O Pb O O Ti Pb Pb Pb O O O O O Ti O Ti Ti O O", "tags": "01010000100110100100010101110100001000111101111011010101101111101001001111221122122112121211222211111221222112212122211112221221111212111222212111111111111111111111", "positions_angstrom": [[2.121, 7.28, 5.05], [6.462, 8.51, 9.767], [10.264, 1.556, 7.785], [6.853, 4.85, 13.142], [2.691, 8.242, 7.539], [8.355, 8.876, 6.604], [4.831, 10.38, 5.934], [0.05, 10.174, 5.824], [3.521, 1.992, 14.113], [6.27, 8.581, 8.172], [0.687, 0.964, 6.561], [3.406, 8.683, 10.858], [0.986, 2.15, 9.907], [10.127, 7.461, 5.421], [2.654, 7.279, 10.814], [0.096, 8.623, 7.837], [5.405, 4.219, 6.2], [5.136, 5.748, 10.007], [1.073, 3.748, 7.39], [0.381, 2.865, 8.544], [3.674, 9.359, 5.355], [8.053, 1.285, 12.532], [3.021, 3.514, 5.527], [5.907, 7.112, 10.373], [0.8, 4.905, 5.066], [6.902, 4.016, 11.767], [7.02, 2.383, 11.899], [2.814, 0.841, 13.216], [0.868, 6.426, 5.634], [5.642, 4.442, 10.824], [1.425, 3.586, 5.814], [3.498, 0.993, 8.156], [4.831, 1.484, 5.46], [4.603, 10.494, 7.526], [8.001, 8.543, 10.254], [6.742, 6.724, 6.443], [9.913, 8.779, 6.375], [4.023, 2.496, 7.758], [3.435, 0.641, 9.72], [3.845, 7.352, 19.506], [7.76, 7.657, 12.84], [8.224, 4.498, 11.008], [6.857, 8.356, 6.686], [3.605, 6.012, 10.497], [2.612, 4.106, 15.706], [9.896, 3.999, 9.179], [10.128, 6.202, 10.81], [1.055, 6.288, 7.252], [2.447, 5.396, 16.714], [9.761, 4.658, 10.648], [1.317, 7.613, 8.142], [0.166, 6.989, 12.14], [0.813, 2.128, 5.412], [10.044, 8.511, 12.002], [2.126, 0.716, 7.304], [3.983, 0.317, 12.217], [1.647, 1.639, 12.391], [6.137, 9.443, 5.69], [7.93, 10.237, 12.119], [1.53, 7.37, 9.677], [4.134, 10.117, 10.778], [9.591, 1.64, 12.032], [6.082, 4.537, 18.135], [5.452, 5.758, 6.813], [8.412, 8.72, 11.825], [3.242, 7.932, 6.022], [4.287, 6.706, 6.206], [5.662, 9.785, 10.388], [4.372, 2.923, 6.215], [5.309, 5.519, 8.42], [0.501, 2.26, 11.47], [0.267, 3.86, 11.68], [5.923, 1.727, 19.09], [7.207, 8.137, 16.574], [2.596, 3.454, 21.929], [4.346, 4.869, 22.415], [7.404, 4.025, 16.57], [7.736, 0.738, 18.411], [4.346, 10.116, 22.428], [6.1, 5.981, 22.134], [5.91, 8.613, 19.745], [9.595, 3.451, 21.933], [0.846, 4.866, 22.415], [2.436, 8.691, 19.77], [7.916, 4.686, 20.369], [2.596, 0.729, 22.132], [9.69, 8.981, 19.721], [4.345, 8.742, 23.9], [1.068, 0.993, 17.868], [7.842, 3.493, 23.888], [4.312, 0.756, 18.381], [6.182, 9.287, 15.212], [9.597, 2.2, 23.517], [2.595, 8.702, 21.945], [4.342, 3.497, 23.886], [0.847, 10.114, 22.428], [8.999, 7.38, 15.709], [8.712, 4.362, 15.076], [4.473, 4.531, 20.251], [9.599, 3.773, 19.61], [6.285, 6.666, 19.843], [7.848, 4.866, 22.418], [0.845, 6.3, 23.946], [7.748, 9.712, 20.174], [4.346, 1.058, 23.945], [6.093, 3.456, 21.931], [6.093, 8.704, 21.945], [0.834, 4.716, 20.321], [8.915, 4.339, 17.848], [0.846, 1.056, 23.947], [0.849, 3.495, 23.886], [9.758, 0.125, 18.533], [2.596, 7.447, 23.524], [4.308, 9.865, 20.19], [7.851, 6.3, 23.948], [9.596, 0.723, 22.137], [6.098, 0.729, 22.134], [8.759, 7.962, 18.159], [0.862, 5.828, 16.754], [6.741, 6.253, 15.56], [0.828, 8.707, 16.32], [9.597, 5.979, 22.13], [9.594, 8.7, 21.943], [4.346, 6.302, 23.944], [6.364, 3.498, 19.867], [7.844, 10.114, 22.43], [6.096, 2.204, 23.515], [2.596, 9.938, 18.143], [2.538, 3.692, 19.748], [0.778, 2.66, 18.865], [2.914, 1.8, 17.126], [2.597, 2.205, 23.514], [0.896, 9.95, 20.367], [2.595, 5.981, 22.13], [8.264, 2.244, 19.661], [5.093, 1.076, 16.298], [8.242, 6.139, 14.116], [7.846, 1.055, 23.95], [9.598, 7.447, 23.524], [0.846, 8.742, 23.9], [6.098, 7.45, 23.526], [0.73, 7.792, 18.937], [7.841, 8.741, 23.902], [6.096, 9.893, 18.154], [5.656, 7.474, 17.66], [3.036, 4.941, 18.172], [10.349, 10.062, 14.74], [8.096, 10.118, 16.539], [7.49, 2.041, 16.826], [10.37, 7.396, 17.073], [4.832, 5.56, 14.412], [0.311, 3.473, 14.925], [3.272, 8.89, 15.879], [2.147, 10.167, 14.089], [5.402, 3.719, 15.618], [3.291, 1.898, 19.63], [0.342, 1.37, 16.098], [7.749, 1.268, 14.128], [3.954, 2.566, 15.754], [3.382, 6.582, 16.137], [6.794, 0.484, 15.539], [5.03, 6.058, 18.754], [1.8, 7.056, 12.172], [10.16, 6.202, 13.438]]}, "structure_after_r2SCAN": {"cell_angstrom": [10.5, 10.5, 29.0], "elements": "O Si O O O O Si O O O Si O O O Si O O Si O Si O Si O O O Si O Si Si O Si Si O O O O Si O O O O O Si O O O O O Si Si Si Si O O O O O O O O Si O O Si Si Si O O Si O Si O O Hf O Hf Hf Hf Hf O Hf O Hf Hf O O Hf O Hf O Hf O Hf O O Hf O O O Hf O Hf O O O O O O O O O O Hf O O O O O O O O O O O Hf Hf Hf O Hf O O Hf O O O O Hf O Hf O Hf O O O O O Pb O O Ti Pb Pb Pb O O O O O Ti O Ti Ti O O", "tags": "01010000100110100100010101110100001000111101111011010101101111101001001111221122122112121211222211111221222112212122211112221221111212111222212111111111111111111111", "positions_angstrom": [[2.121, 7.28, 5.05], [6.46, 8.582, 9.774], [10.264, 1.556, 7.785], [6.976, 5.03, 13.167], [2.691, 8.242, 7.539], [8.355, 8.876, 6.604], [4.831, 10.38, 5.934], [0.05, 10.174, 5.824], [3.575, 2.285, 14.055], [6.27, 8.581, 8.172], [0.687, 0.964, 6.561], [3.383, 8.759, 10.918], [1.006, 2.189, 9.904], [10.127, 7.461, 5.421], [2.655, 7.346, 10.818], [0.096, 8.623, 7.837], [5.405, 4.219, 6.2], [5.15, 5.809, 10.008], [1.073, 3.748, 7.39], [0.381, 2.865, 8.544], [3.674, 9.359, 5.355], [8.102, 1.438, 12.572], [3.021, 3.514, 5.527], [5.938, 7.167, 10.361], [0.8, 4.905, 5.066], [6.943, 4.158, 11.811], [7.036, 2.526, 11.982], [2.874, 1.064, 13.243], [0.868, 6.426, 5.634], [5.647, 4.55, 10.897], [1.425, 3.586, 5.814], [3.498, 0.993, 8.156], [4.831, 1.484, 5.46], [4.603, 10.494, 7.526], [7.987, 8.694, 10.279], [6.742, 6.724, 6.443], [9.913, 8.779, 6.375], [4.023, 2.496, 7.758], [3.416, 0.668, 9.721], [3.977, 7.991, 19.568], [7.75, 7.823, 12.861], [8.224, 4.562, 10.942], [6.857, 8.356, 6.686], [3.617, 6.098, 10.472], [2.509, 4.41, 15.738], [9.914, 4.029, 9.164], [10.095, 6.293, 10.8], [1.055, 6.288, 7.252], [2.378, 5.769, 16.659], [9.766, 4.737, 10.615], [1.317, 7.613, 8.142], [0.152, 7.105, 12.111], [0.813, 2.128, 5.412], [10.041, 8.63, 11.976], [2.126, 0.716, 7.304], [3.987, 0.436, 12.235], [1.669, 1.776, 12.401], [6.137, 9.443, 5.69], [7.93, 10.388, 12.186], [1.532, 7.424, 9.679], [4.118, 10.187, 10.815], [9.614, 1.756, 12.002], [6.041, 5.034, 18.189], [5.452, 5.758, 6.813], [8.412, 8.879, 11.847], [3.242, 7.932, 6.022], [4.287, 6.706, 6.206], [5.634, 9.84, 10.393], [4.372, 2.923, 6.215], [5.309, 5.519, 8.42], [0.528, 2.364, 11.46], [0.295, 3.966, 11.641], [5.856, 2.239, 19.161], [7.245, 8.505, 16.636], [2.575, 4.068, 21.986], [4.326, 5.482, 22.472], [7.399, 4.495, 16.636], [7.699, 1.256, 18.5], [4.325, 10.729, 22.486], [6.08, 6.594, 22.192], [5.86, 9.2, 19.944], [9.574, 4.064, 21.99], [0.825, 5.48, 22.472], [2.421, 9.21, 19.853], [7.851, 5.274, 20.431], [2.575, 1.342, 22.19], [9.688, 9.524, 19.764], [4.324, 9.356, 23.957], [1.12, 1.547, 18.081], [7.821, 4.107, 23.945], [4.292, 1.233, 18.418], [6.308, 9.637, 15.237], [9.576, 2.814, 23.574], [2.574, 9.316, 22.002], [4.322, 4.11, 23.943], [0.826, 10.728, 22.486], [9.0, 7.777, 15.74], [8.803, 4.648, 15.19], [4.431, 5.08, 20.307], [9.555, 4.386, 19.65], [6.427, 7.356, 19.595], [7.827, 5.48, 22.476], [0.825, 6.914, 24.003], [7.747, 10.298, 20.25], [4.326, 1.671, 24.002], [6.072, 4.07, 21.988], [6.073, 9.317, 22.002], [0.819, 5.315, 20.369], [8.831, 4.98, 17.925], [0.826, 1.67, 24.004], [0.828, 4.108, 23.943], [9.736, 0.682, 18.624], [2.576, 8.061, 23.581], [4.248, 10.493, 20.307], [7.831, 6.914, 24.006], [9.575, 1.337, 22.194], [6.077, 1.342, 22.192], [8.79, 8.443, 18.206], [0.811, 6.205, 16.858], [6.848, 6.466, 15.634], [0.866, 9.038, 16.427], [9.577, 6.592, 22.188], [9.574, 9.314, 22.001], [4.325, 6.915, 24.001], [6.324, 4.044, 19.927], [7.824, 10.728, 22.488], [6.076, 2.818, 23.573], [2.6, 10.405, 18.231], [2.508, 4.288, 19.778], [0.7, 3.305, 18.851], [2.948, 2.205, 17.106], [2.576, 2.818, 23.572], [0.9, 10.534, 20.4], [2.574, 6.594, 22.187], [8.214, 2.844, 19.669], [5.123, 1.441, 16.304], [8.309, 6.372, 14.169], [7.826, 1.669, 24.007], [9.577, 8.06, 23.581], [0.826, 9.355, 23.957], [6.077, 8.063, 23.583], [0.734, 8.293, 19.074], [7.821, 9.354, 23.959], [6.017, 10.29, 18.268], [5.417, 7.744, 17.259], [3.056, 5.488, 18.134], [10.45, 10.446, 14.898], [8.043, 10.526, 16.71], [7.479, 2.484, 16.877], [10.358, 7.78, 17.158], [4.899, 5.941, 14.414], [0.346, 3.687, 14.847], [3.342, 9.205, 15.995], [2.228, 10.457, 14.214], [5.347, 4.108, 15.668], [3.06, 2.412, 19.532], [0.41, 1.738, 16.26], [7.913, 1.504, 14.185], [3.952, 2.906, 15.721], [3.185, 6.923, 15.862], [6.843, 0.86, 15.598], [5.06, 6.653, 18.638], [1.784, 7.114, 12.156], [10.182, 6.351, 13.444]]}, "run_times": ["melt and quench of 2 cells with the learned potential PET-MAD, 64 runs (164 atoms): 3,334 to 6,077 s each on 4 vCPUs (AMD EPYC).", "r²SCAN relaxation, 127 runs (164 atoms): 115 to 1,108 s each on 16 vCPUs (AMD EPYC, Intel Xeon).", "HSE06 single point, 4 runs (164 atoms): 477 to 693 s each on 16 vCPUs (AMD EPYC)."]}